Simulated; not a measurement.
{"formula": "CsAsF4", "space_group": "P2_1", "property": "dielectric response", "method": {"name": "r²SCAN perturbation theory, at 0 K", "program": "dft", "known_error": "In our tests against measurements, in r²SCAN, electronic permittivities of main-group and closed-shell compounds were typically 4% too high (65 crystals), and static ones under 20 were 4% off (85, mostly measured at room temperature)."}, "notes": ["The indices and the reflectance, at normal incidence, hold well below the gap and above the vibrations, and the polarisability is by Clausius and Mossotti's relation. A single permittivity is a mean over directions, and the single index and the reflectance follow from the mean electronic permittivity. The principal indices are listed lowest first, and the birefringence is their spread.", "Tensors have x along a and y in the plane of a and b, and a Born tensor is that of the atom at its site's listed position, with a row for each direction of the field. An element's sites are numbered in the structure's order.", "The listed frequencies are harmonic, at Γ and transverse, with each degenerate set given once. Stability away from Γ wasn't calculated.", "The static permittivity is for a cell that keeps its shape, so it leaves out any part from a piezoelectric strain.", "The remaining notes are on the crystal's structure and ground state.", "The gap of a halide in r²SCAN is typically 25 to 35% too narrow, by our tests."], "values": {"static_permittivity": 5.7, "electronic_permittivity": 2.16, "ionic_permittivity": 3.54, "refractive_index": 1.47, "principal_refractive_indices": [1.44, 1.462, 1.502], "birefringence": 0.063, "reflectance_below_the_gap": 0.036, "electronic_polarisability_Å3_per_formula_unit": 8.32, "static_permittivity_tensor": [[6.74, 0, 1.19], [0, 5.19, 0], [1.19, 0, 5.17]], "electronic_permittivity_tensor": [[2.21, 0, 0.08], [0, 2.14, 0], [0.08, 0, 2.12]], "born_charges_e": [{"site": "Cs", "mean": 1.32, "tensor": [[1.37, -0.01, 0.02], [-0.01, 1.28, -0.03], [0.02, 0, 1.32]]}, {"site": "As", "mean": 2.89, "tensor": [[3.49, -0.02, 0.77], [-0.05, 2.44, -0.06], [0.77, -0.1, 2.74]]}, {"site": "F1", "mean": -1.17, "tensor": [[-1.55, -0.1, -0.75], [-0.01, -0.69, -0.04], [-0.61, -0.11, -1.26]]}, {"site": "F2", "mean": -1.14, "tensor": [[-1.83, -0.2, -0.39], [-0.12, -0.66, 0.01], [-0.56, -0.06, -0.92]]}, {"site": "F3", "mean": -0.99, "tensor": [[-0.6, -0.01, 0], [0.13, -1.82, -0.23], [0, 0.01, -0.54]]}, {"site": "F4", "mean": -0.92, "tensor": [[-0.88, 0.11, 0.35], [0.24, -0.54, -0.29], [0.38, -0.07, -1.34]]}], "infrared_active_frequencies_cm-1": [24, 32, 44, 57, 58, 67, 70, 73, 80, 81, 87, 92, 98, 100, 111, 178, 181, 204, 205, 301, 302, 312, 314, 347, 347, 365, 381, 414, 434, 571, 572, 627, 650], "permittivity_that_each_adds": [0.0, 0.0, 0.21, 0.14, 0.42, 0.03, 0.74, 0.6, 0.0, 0.0, 0.02, 0.04, 0.09, 0.0, 0.12, 0.05, 0.02, 0.06, 0.06, 0.0, 0.01, 0.06, 0.02, 0.0, 0.28, 0.39, 0.0, 0.01, 0.0, 0.11, 0.02, 0.05, 0.0], "other_optical_frequencies_cm-1": [], "highest_polar_longitudinal_frequency_cm-1": 652}, "structure": {"cell": {"a": 6.611, "b": 4.809, "c": 8.495, "beta": 111.87}, "sites": [["Cs", "2a", 0.0985, 0, 0.282], ["As", "2a", 0.4565, 1.0081, 0.8086], ["F", "2a", 0.1544, -0.0049, 0.6623], ["F", "2a", 0.233, 0.4756, 0.0892], ["F", "2a", 0.4529, 0.6437, 0.7804], ["F", "2a", 0.4963, 0.586, 0.3769]], "relaxed_in": "r²SCAN", "starting_structure": "a measured one from the Crystallography Open Database"}, "ground_state": {"method": "r²SCAN", "program": "dft", "energy_above_hull_meV_per_atom": 0, "magnetic_order": "none"}, "notes_on_the_results": {"notes": ["Of the 3.54 that the ions add to the mean permittivity, 0.74 comes from the vibration at 70 cm⁻¹ (kinetic energy 47% Cs, 34% F and 19% As), 0.60 from that at 73 cm⁻¹ (50% Cs, 27% F and 23% As) and 0.42 from that at 58 cm⁻¹ (44% Cs, 43% F and 13% As). The lowest vibration that adds 0.1 or more is at 44 cm⁻¹ (53% Cs, 27% F and 20% As), and adds 0.21. The polar vibrations' mean frequency, weighted by what each adds and taken over inverse squares, is 78 cm⁻¹.", "The lowest optical vibration's kinetic energy is 48% Cs, 28% As and 24% F, and the highest one's 78% F and 22% As."]}, "run_times": {"this_property": ["r²SCAN DFPT Γ-point phonons, permittivity and Born charges with their ground state (12 atoms, 36 k-points, further k-points of its own for the field's response): 25 s on 16 vCPUs (AMD EPYC)."]}}